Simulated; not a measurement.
{"formula": "Sr2Mn(OH)6", "space_group": "P2_1/c", "property": "lattice thermal conductivity", "of": {"temperature_K": 600}, "method": {"name": "the phonons' Boltzmann equation with three-phonon, four-phonon and isotope scattering but none by spins, and wave-like tunnelling between branches, on forces from r²SCAN+U", "program": "The DFT code, phono3py 4.13 and FourPhonon 1.3, with our own scripts for the force constants", "known_error": "In our tests near 300 K, some in PBEsol, crystals that were too anharmonic for this method or had imaginary modes came out at 0.3 to 4 times the measured value."}, "notes": ["The forces are those of the antiferromagnetic state that was calculated, at 0 K. Heat that the spins carry is left out, and so is their scattering of phonons. That scattering would lower the lattice's part, above all where the spins are disordered. In our test at 300 K, MnF₂, MnO and MnTe, and NiO and Fe₂O₃ with a U, came out at 0.7 to 1.4 times their measured conductivities, but Cr₂O₃ at 3.4 times.", "An element's sites are numbered in the order in which the structure lists them.", "Wavevectors q are in the reciprocal axes of the conventional cell.", "The remaining notes are on the crystal's structure and ground state.", "In our tests on oxides of divalent Mn or Ni, the gap in r²SCAN with a U was mostly too narrow, by up to 1.8 eV.", "r²SCAN+U can choose the wrong magnetic order, or give one to a crystal that really has none."], "caution": "Some of these results are doubtful; see the notes after them.", "structure": {"cell": {"a": 5.802, "b": 6.238, "c": 9.996, "beta": 125}, "sites": [["Sr", "4e", 0.2799, 0.0744, 0.747], ["Mn", "2a", 0, 0, 0], ["O", "4e", 0.1428, 0.0354, 0.2546], ["O", "4e", 0.229, 0.711, 0.0532], ["O", "4e", 0.3812, 0.2081, 0.0577], ["H", "4e", 0.2947, 0.5673, 0.8146], ["H", "4e", 0.309, 0.6996, 0.9914], ["H", "4e", 0.287, 0.1856, 0.4713]], "relaxed_in": "r²SCAN+U (U = 1.7 eV on Mn)", "starting_structure": "a measured one from the Crystallography Open Database"}, "values": {"conductivity_W_per_m_K": null}, "ground_state": {"method": "r²SCAN+U", "program": "dft", "energy_above_hull_meV_per_atom": 0, "magnetic_order": "antiferromagnetic"}, "notes_on_the_results": {"notes": ["The conductivity isn't settled, since in displacements as large as thermal motion's at 600 K the cubic forces are 31.3% of the harmonic ones, and we trust force constants of the lattice at rest only up to 30%. The fitted force constants give no imaginary phonon.", "Its phonons' widths are on average 60.2% of their frequencies, counting none as over 100%, where we trust this perturbation theory only up to 8%. Without four-phonon scattering, whose calculated rates are unsure once they are so high, the mean width would be 9.9%. The solution itself came to 1.63 W/(m K), as a mean over directions. That and the figures below may be far off, and count as no values. In our tests, crystals that were too anharmonic mostly came out at 0.4 to 0.9 times their measured conductivities, but CuI at 4 times. The force constants were fitted to the forces in 70 randomly displaced supercells, with Born charges found by perturbation theory with PBEsol+U, on the crystal as relaxed in that, with a U of 3.9 eV on Mn.", "By direction, the solution came to 1.79 W/(m K) along a, 1.44 along b and 1.94 along c, and its principal values are 1.44, 1.46 and 1.98. The lowest lies along b.", "The heat capacity is 3.30 MJ/(m³ K). In displacements as large as classical thermal motion's, the cubic forces are 31% of the harmonic ones. The strongest bonds set that figure, which says little of a loosely held atom. Over all the modes, most of which carry little heat, the phonons' widths are on average 60.2% of their frequencies, and would be 9.9% without four-phonon scattering. Four-phonon collisions make 64% of the scattering of those that carry the heat.", "Half of the heat is carried by phonons below 44 cm⁻¹, and nine tenths below 264, in a spectrum that reaches 3733 and whose widest gap runs from 972 to 3592. Half is carried by free paths of over 1.9 nm, in modes that hold 0.36% of the heat capacity. Half is carried by phonons that are faster than 2.5 km/s, and half by those that live longer than 0.67 ps. These medians follow whichever modes still carry the heat, so more scattering can raise them.", "By frequency, in steps of 50 cm⁻¹ from zero, the shares of the heat are 55, 26, 4, 2, 2, 3 and 3%, with 5% above 350. By branch, counted from the lowest at each wavevector, the first 6 carry 22, 35, 19, 3, 1 and 1%, and the other 84 together 19%.", "These are the 8 modes with the largest shares of the heat on this mesh of 147 wavevectors, each with its number of equivalent wavevectors, its frequency, speed and lifetime, and their joint share: branch 2 at q = (0, 1/7, 0), ×2, 25 cm⁻¹, 3.1 km/s, 3.5 ps, 6.3%; branch 1 at q = (0, 1/7, 0), ×2, 22 cm⁻¹, 2.8 km/s, 3.6 ps, 5.2%; branch 3 at q = (0, 1/7, 0), ×2, 39 cm⁻¹, 4.8 km/s, 1.1 ps, 4.8%; branch 2 at q = (1/7, 1/7, −1/3), ×4, 37 cm⁻¹, 2.5 km/s, 1.5 ps, 4.7%; branch 2 at q = (1/7, 0, 0), ×2, 30 cm⁻¹, 2.9 km/s, 2.0 ps, 4.6%; branch 3 at q = (1/7, 1/7, 0), ×4, 60 cm⁻¹, 4.2 km/s, 0.46 ps, 3.5%; branch 2 at q = (1/7, 1/7, 0), ×4, 35 cm⁻¹, 2.6 km/s, 1.1 ps, 3.4%; branch 1 at q = (0, 1/7, 1/3), ×4, 42 cm⁻¹, 2.5 km/s, 1.1 ps, 3.3%. The modes nearest Γ also stand for the longer waves that the mesh misses, so their shares, and those of the lowest frequencies, depend on the mesh. The four-phonon rates are sampled at random, so the lifetime and share of a mode that is scattered mostly that way can be far off.", "It would be 23% higher without four-phonon scattering, the same with one isotope of each element, and the same by relaxation times. Tunnelling between modes gives 92% of it, or 1.5 W/(m K), which is left out of the shares of the heat above. In grains of 100 nm, whose walls scatter every phonon, it is 1.63 W/(m K), or 100% as much. That includes 1.5 W/(m K) of tunnelling, which was calculated again with the walls' scattering added to the modes' widths. Of the heat in those grains, tunnelling aside, half is carried below 44 cm⁻¹ and nine tenths below 270, and the lowest three branches carry 75%. With tunnelling, the conductivity within such a grain is 1.79 W/(m K) along a, 1.44 along b and 1.94 along c. Tunnelling isn't calculated again for the mean values without four-phonon scattering and with one isotope of each element, but is held at 1.5 W/(m K).", "By the fitted force constants, the lowest optical mode at Γ is 83 cm⁻¹, with 74% of its kinetic energy on Sr and 23% on O (14% on O2); and the lowest mode of the waves that double the cell, at q = (1/2, 0, 0), is 54 cm⁻¹, with 66% of its kinetic energy on Sr and 23% on O. A mode can be low because its atoms are heavy, so these shares needn't show which atom is held most loosely.", "At 600 K its phonons are strongly damped. Heat then also shifts their frequencies, which is left out, and can change the value by a third or more. The widths and the four-phonon share may be too high, and the conductivity too low, since the crystal has stiff bonds, with phonons up to 3733 cm⁻¹, and where such bonds swing, as in a molecular ion, this method can overstate four-phonon scattering. Hydrogen's zero-point motion is large, and its effect on the force constants is left out. In our test, r²SCAN gave LiH 1.5 times its measured conductivity, and NaH 3 times a pressed pellet's.", "A separate calculation of its harmonic spectrum, by frozen waves, found no imaginary mode at its own wavevectors."]}, "run_times": {"this_property": ["Drawing of randomly displaced supercells: 4 s on 4 vCPUs (AMD EPYC).", "r²SCAN+U single point, 74 runs (spin-polarised): from 10 s (90 atoms, 4 k-points) to 56 s (150 atoms, 2×2×2 k-mesh) on 16 vCPUs, summing to 29 min.", "PBEsol+U single point, 2 runs (30 atoms, spin-polarised): 14 s (36 k-points) and 89 s (140 k-points) on 4 vCPUs (Intel Xeon).", "PBEsol+U relaxation (30 atoms, 36 k-points, spin-polarised, 6 steps): 4 s on one H100 GPU.", "PBEsol+U single point with band energies (30 atoms, 140 k-points, bands at 146 k-points, spin-polarised): 4 s on one H100 GPU.", "PBEsol+U single point with band energies (30 atoms, 140 k-points, bands at 14 k-points, spin-polarised): 28 s on 4 vCPUs (AMD EPYC 9R05).", "PBEsol+U DFPT permittivity and Born charges with their ground state (30 atoms, 60 k-points, further k-points of its own for the field's response, spin-polarised): 74 s on 16 vCPUs (AMD EPYC).", "phono3py and FourPhonon, phonon Boltzmann transport with three-phonon scattering and randomly sampled four-phonon processes, after a fit of force constants to given forces (30 atoms, 147 three-phonon q-points): 11 min on 16 vCPUs (AMD EPYC).", "Together these used 11 vCPU-hours and 8 s of an H100."]}}